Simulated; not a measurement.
{"formula": "HgFe2Cl8", "space_group": "C2/m", "property": "refractive index and optical absorption", "method": {"name": "r²SCAN+U+rVV10 by independent particles, moved to HSE06's gap, without excitons, local fields, phonons or spin–orbit coupling", "program": "dft", "known_error": "We have no test on magnets, and in our tests on 54 other crystals with direct gaps over 1.2 eV, it missed the refractive index measured below the gap by 3% on average."}, "notes": ["In a magnet one shift for all transitions is crude, and those within an ion's own shell, which colour many such crystals, are missing. Local fields would lower the index and the absorption most for light polarised perpendicular to its chains. If p, d or f levels of Hg form a band edge, spin–orbit coupling mixes them, which can brighten a weak or forbidden transition, though not one that parity forbids.", "The onsets share the error of HSE06's gap. In our tests on 44 magnetic insulators of 3d metals, HSE06 missed the measured gap, mostly an edge of absorption, by 0.7 eV on average, and was usually too wide.", "The remaining notes are on the crystal's structure and ground state.", "In our tests on five chlorides and bromides, the gap in r²SCAN with a U was up to 1.5 eV too narrow.", "r²SCAN+U+rVV10 can choose the wrong magnetic order, or give one to a crystal that really has none."], "caution": "The crystal's structure or ground state is in some doubt; see the notes after the results.", "values": {"refractive_index_at_long_wavelengths": 1.92, "electronic_permittivity": 3.67, "refractive_index_at_589_nm": 2.01, "refractive_index_at_589_nm_by_polarisation": {"along b": 1.9, "at 3° from c": 2.03, "nearly perpendicular to the bc plane": 2.09}, "birefringence_at_long_wavelengths": 0.146, "birefringence_at_589_nm": 0.189, "abbe_number": 12, "onset_of_direct_absorption_at_1_per_μm_eV": 3.39, "onset_above_band_gap_eV": 0.15, "onset_of_direct_absorption_at_10_per_μm_eV": 3.56, "direct_absorption_at_589_nm_per_μm": 0, "efficiency_of_an_ideal_solar_cell_0.5_μm_thick_by_direct_absorption_percent": 1.8}, "structure": {"cell": {"a": 12.952, "b": 7.408, "c": 6.155, "beta": 95.43}, "sites": [["Hg", "2a", 0, 0, 0], ["Fe", "4i", 0.181, 0, 0.6303], ["Cl", "4i", 0.1769, 0, 0.2674], ["Cl", "4i", 0.3417, 0, 0.7554], ["Cl", "8j", 0.0918, 0.2348, 0.7483]], "relaxed_in": "r²SCAN+U+rVV10 (U = 2.5 eV on Fe)", "starting_structure": "a calculated one from the Alexandria database"}, "ground_state": {"method": "r²SCAN+U+rVV10", "program": "dft", "energy_above_hull_meV_per_atom": 71, "magnetic_order": "antiferromagnetic"}, "notes_on_the_results": {"notes": ["Every transition is moved up by 0.85 eV, which makes the least direct gap 3.23 eV, as in HSE06. That is also its band gap.", "The transition across r²SCAN+U+rVV10's least direct gap is forbidden or nearly so: its Kane energy 2|p|²/m is under 0.01 eV. The first transition at that point whose mean Kane energy is 1 eV or more lies 2.21 eV higher.", "The polarisations' onsets lie close together: their spread, from where one reaches 1 per μm to where all do, is 0.07 eV.", "Up to 10 eV, the mean ε₂, smoothed by 0.1 eV, has peaks of 4.6 at 3.8 eV, 3.3 at 5.8 eV and 2.2 at 6.9 eV.", "The remaining notes are on the crystal's structure and ground state.", "The crystal's relaxation moved far from the starting structure."]}, "run_times": {"this_property": ["HSE06 single point with band energies (22 atoms, 18 k-points, bands at 5 k-points, spin-polarised): 67 s on 32 vCPUs (Intel Xeon).", "r²SCAN+U+rVV10 single point with independent-particle optics (22 atoms, 72 k-points, 36-point k-mesh for the optics, 234 bands, k·p interpolation between the k-points, spin-polarised): 83 s on 16 vCPUs (AMD EPYC).", "r²SCAN+U+rVV10 single point with independent-particle optics (22 atoms, 72 k-points, 1 k-point for the optics, 60 empty bands, spin-polarised): 56 s on 16 vCPUs (Intel Xeon).", "Together these used 73 vCPU-minutes."]}}